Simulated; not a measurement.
{"series": "Guests making the same hops into vacancies of amorphous Mo₂C, in which only the guest changes", "guest": "Ir", "host": "amorphous Mo₂C", "what": "One Ir atom on a site of Mo, hopping into a vacancy of that site's element beside it. A real glass needn't diffuse by vacancies, which can close up, above all when it's warm.", "method": "Plane-wave PAW DFT in our DFT code, in neutral cells at the host's own lattice, with a Gaussian smearing of 0.1 eV and no vibrational terms. r²SCAN relaxed the atoms to about 0.025 eV/Å, and ran climbing-image elastic bands to 0.06, at the one k-point (¼, ¼, ¼) and without the program's default test that a top has only one unstable direction. Its energies are single points with a search for lower electronic states, on a shifted 2×2×2 mesh, with a smooth cutoff centred on 570 eV, and are extrapolated to no smearing. PBEsol and RPBE have the same structures, scaled to the host's volume in that functional, with no relaxation or search of their own, so a very low barrier can come out negative. They start from r²SCAN's state, or for a foreign guest from V to Ni afresh, with a moment on it.", "search": "The learned potential PET-MAD-S 1.6 tried 24 random vacancies, each with up to three of its nearest like atoms. 24 stayed open at both ends of a hop with a barrier, and each took its easiest such hop. r²SCAN ran 12 of them for the host's own atom, and these are among those that it confirmed. So they aren't a fair sample of all its sites, and probably favour that atom over a guest. A guest starts from that atom's band. The potential also relaxed three bowed paths for it, and r²SCAN ran the lowest that went another way, if that was about as low. Other neighbours' hops, and the vacancy's way back round the guest, weren't tried.", "definitions": "The substitution energy is that of exchanging a host atom for the guest, with both elements as reservoirs. It and the binding count from any lower state to which the host relaxed once its atom was put back (host_settled_by_eV). A vacancy's formation energy is against its own element too. The binding is positive where the guest makes the vacancy cheaper to form. The barrier is the path's top over its start. The activation over the host's own atom is the guest's barrier, less that atom's on the same hop and less the binding. An element's reference is its crystal, relaxed in each functional: face-centred cubic Ir; body-centred cubic Mo. A rate is (kT/h) exp(−barrier/kT), with that prefactor assumed, for a guest that is already at the start. It ignores the hop back, and so is no rate of diffusion. Neighbours lie within 0.45 Å of the sum of the two covalent radii. Charges and volumes are Bader's, and are null where the program warned of unstable basins at or beside the guest, and for Be, whose charges proved erratic. Moments are Hirshfeld's, and in a host that is otherwise no magnet a small one on the cell alone may be an artefact. atoms_near lists those within 3.6 Å of the guest, by their x, y and z from it in Å. band is at the one k-point, and gives each image's distance of the guest from its start in Å, and its energy in eV. Of the other bands, an unfinished one was usually stopped as too high, so its top is no saddle, and one to no well ends under 0.05 eV below its top. band's_warnings are the program's own codes. estimated_change_at_a_relaxed_volume_eV comes from the pressures and the bulk modulus, and isn't included in any value.", "lab_check": "This sort of host hasn't been checked. In metallic glasses, changes between guests in the main method's mean activation over the host's own atom missed those in measured activation energies of diffusion by 105% of their size.", "known_errors": "Sites differ, and one guest's barriers in one host scatter by a median 60% of their mean. A missed path leaves a barrier too high. Twice as many bowed paths from another seed moved 48 barriers by a mean of 0.000 eV (0.0% of their mean size). Going from the one k-point to the mesh moved 1309 barriers of voids and vacancies by a mean of 0.05 eV (5% of their mean size), and a 3×3×3 mesh then moved 16 voids' barriers by a mean of 0.02 eV (1% of their mean size). VASP's r²SCAN, on the same structures, differed from 23 barriers by a mean of 0.005 eV (0.5% of their mean size). The test of a top's order left 13 voids' barriers unchanged, 12 of them in metallic glasses. Three more, in trial cells of nitrides, gave no comparison, as the repeat found a lower start. No larger cell was tried.", "the_host": {"cells": "3 periodic cells with no surface, chosen from four or five for a low energy and no strong Bragg peak, though so small a cell can be partly ordered or demixed. Learned potentials quenched them from the melt (NEP89, under 1 GPa, at about 40 and 200 K/ps). The learned PET-MAD-S 1.6 annealed each briefly and kept whichever of 470 or more local disturbances, swaps of unlike atoms among them, lowered it, and r²SCAN relaxed it to about zero stress. Such a glass can still settle further, and a deposited film can be more porous, less pure or crystalline.", "atoms_in_a_cell": {"C": 36, "Mo": 72}, "in_r²SCAN_without_spin": {"density_g_cm3": 9.02, "one_cell's_rough_bulk_modulus_GPa": 280, "states_at_the_Fermi_level_per_eV_and_atom": 0.53, "mean_Bader_charges_e": {"C": -1.48, "Mo": 0.74}}}, "over_the_hops": {"on_Mo_sites": {"substitution_energy_eV": {"count": 4, "mean": {"r²SCAN": 0.19, "PBEsol": 0.21, "RPBE": 0.2}, "r²SCAN's_range": [-0.38, 1.03], "r²SCAN's_standard_error": 0.31, "methods'_agreement_beyond_0.05_eV": {"on_each_member's_sign": {"agree": 4, "disagree": 0}, "on_each_pair's_order": {"agree": 6, "disagree": 0}}}, "binding_to_the_vacancy_eV": {"count": 4, "mean": {"r²SCAN": 0.21, "PBEsol": 0.19, "RPBE": 0.2}, "r²SCAN's_range": [0.04, 0.36], "r²SCAN's_standard_error": 0.07, "methods'_agreement_beyond_0.05_eV": {"on_each_member's_sign": {"agree": 3, "disagree": 0, "too_close_to_tell": 1}, "on_each_pair's_order": {"agree": 4, "disagree": 1, "too_close_to_tell": 1}}}, "barrier_eV": {"count": 4, "mean": {"r²SCAN": 0.83, "PBEsol": 0.84, "RPBE": 0.78}, "r²SCAN's_range": [0.18, 1.17], "r²SCAN's_standard_error": 0.22, "methods'_agreement_beyond_0.05_eV": {"on_each_member's_sign": {"agree": 4, "disagree": 0}, "on_each_pair's_order": {"agree": 3, "disagree": 1, "too_close_to_tell": 2}}}, "activation_over_the_host's_own_atom_eV": {"count": 4, "mean": {"r²SCAN": -0.26, "PBEsol": -0.15, "RPBE": -0.24}, "r²SCAN's_range": [-0.8, 0.32], "r²SCAN's_standard_error": 0.27, "methods'_agreement_beyond_0.05_eV": {"on_each_member's_sign": {"agree": 3, "disagree": 0, "too_close_to_tell": 1}, "on_each_pair's_order": {"agree": 6, "disagree": 0}}}}}, "hops": [{"hop": 1, "cell": 1, "between_sites_of": "Mo", "barrier_eV": {"r²SCAN": 1.0, "PBEsol": 0.93, "RPBE": 0.98}, "end_over_start_eV": {"r²SCAN": 0.85, "PBEsol": 0.82, "RPBE": 0.87}, "substitution_energy_eV": {"r²SCAN": -0.12, "PBEsol": -0.14, "RPBE": -0.12}, "binding_to_the_vacancy_eV": {"r²SCAN": 0.36, "PBEsol": 0.3, "RPBE": 0.32}, "activation_over_the_host's_own_atom_eV": {"r²SCAN": 0.32, "PBEsol": 0.38, "RPBE": 0.32}, "barrier_of_the_host's_own_atom_eV": {"r²SCAN": 0.32, "PBEsol": 0.25, "RPBE": 0.34}, "vacancy's_formation_energy_with_no_guest_eV": {"r²SCAN": 1.56, "PBEsol": 1.97, "RPBE": 1.5}, "log10_of_the_hop's_rate_per_s": {"100 °C": {"r²SCAN": -0.6, "PBEsol": 0.4, "RPBE": -0.4, "spread": 1.0}, "400 °C": {"r²SCAN": 5.7, "PBEsol": 6.2, "RPBE": 5.8, "spread": 0.5}}, "in_r²SCAN": {"with_no_vacancy": {"distance_from_the_site_Å": 0.1, "neighbours": {"C": {"count": 2, "shortest_Å": 2.22, "mean_Å": 2.26}, "Mo": {"count": 9, "shortest_Å": 2.58, "mean_Å": 2.76}}, "charge_e": -0.82, "volume_Å³": 18.1, "moment_μB": 0.0}, "at_the_start": {"neighbours": {"C": {"count": 1, "shortest_Å": 2.02, "mean_Å": 2.02}, "Mo": {"count": 9, "shortest_Å": 2.54, "mean_Å": 2.84}}, "charge_e": -0.83, "volume_Å³": 20.3, "moment_μB": 0.0, "atoms_near": "C 0.56 0.94 1.70; Mo 1.82 -1.77 -0.03; Mo -0.25 1.73 -2.01; Mo 1.73 2.12 0.00; Mo -1.79 -0.61 -1.99; Mo 0.28 -1.30 2.44; Mo 1.58 -0.34 -2.29; Mo -0.97 -2.69 0.27; C -2.61 -1.55 -0.36; Mo 2.50 0.23 1.97; Mo -2.65 -0.76 1.69; C -1.76 2.74 -0.92"}, "at_the_top": {"neighbours": {"C": {"count": 2, "shortest_Å": 1.98, "mean_Å": 2.16}, "Mo": {"count": 8, "shortest_Å": 2.64, "mean_Å": 2.98}}, "charge_e": -0.41, "volume_Å³": 19.8, "moment_μB": 0.0, "atoms_near": "C 1.32 0.27 1.45; C -1.06 1.85 -0.94; Mo 0.41 1.07 -2.38; Mo 2.36 1.47 -0.28; Mo -2.02 -1.28 1.44; C -1.94 -2.07 -0.67; Mo -1.14 -1.24 -2.39; Mo 0.88 -1.85 2.14; Mo -0.28 -3.18 0.00; Mo 2.35 -2.23 -0.32; Mo 0.12 3.28 -0.10; Mo -2.57 1.10 -2.04; Mo 2.22 -0.89 -2.54; Mo 1.55 2.39 2.03; C -0.91 -1.09 3.25; Mo 0.41 0.57 3.50"}, "moving_most_across_the_top": "the guest", "at_the_end": {"neighbours": {"C": {"count": 2, "shortest_Å": 1.96, "mean_Å": 2.04}, "Mo": {"count": 8, "shortest_Å": 2.66, "mean_Å": 3.0}}, "charge_e": -0.27, "volume_Å³": 19.6, "moment_μB": 0.0}, "jump_Å": 1.48, "neighbours_left_behind": 4, "other_atoms_that_moved_over_1_Å": [], "band": [[0.0, 0.0], [0.1, 0.08], [0.3, 0.42], [0.6, 0.83], [0.9, 1.04], [1.2, 0.94], [1.5, 0.89]], "moved_with_spin": false, "rise_in_the_cell's_pressure_from_start_to_top_GPa": -0.8, "estimated_change_at_a_relaxed_volume_eV": {"barrier": -0.04}}}, {"hop": 2, "cell": 1, "between_sites_of": "Mo", "barrier_eV": {"r²SCAN": 0.96, "PBEsol": 1.15, "RPBE": 0.93}, "end_over_start_eV": {"r²SCAN": 0.06, "PBEsol": 0.09, "RPBE": 0.07}, "substitution_energy_eV": {"r²SCAN": 1.03, "PBEsol": 1.13, "RPBE": 1.05}, "binding_to_the_vacancy_eV": {"r²SCAN": 0.19, "PBEsol": 0.28, "RPBE": 0.17}, "activation_over_the_host's_own_atom_eV": {"r²SCAN": -0.8, "PBEsol": -0.7, "RPBE": -0.8}, "barrier_of_the_host's_own_atom_eV": {"r²SCAN": 1.57, "PBEsol": 1.57, "RPBE": 1.57}, "vacancy's_formation_energy_with_no_guest_eV": {"r²SCAN": 2.3, "PBEsol": 2.8, "RPBE": 2.22}, "log10_of_the_hop's_rate_per_s": {"100 °C": {"r²SCAN": -0.1, "PBEsol": -2.6, "RPBE": 0.3, "spread": 2.9}, "400 °C": {"r²SCAN": 6.0, "PBEsol": 4.6, "RPBE": 6.2, "spread": 1.6}}, "in_r²SCAN": {"with_no_vacancy": {"distance_from_the_site_Å": 0.2, "neighbours": {"C": {"count": 3, "shortest_Å": 2.06, "mean_Å": 2.14}, "Mo": {"count": 10, "shortest_Å": 2.74, "mean_Å": 2.88}}, "charge_e": -0.34, "volume_Å³": 16.4, "moment_μB": 0.0}, "at_the_start": {"neighbours": {"C": {"count": 4, "shortest_Å": 2.13, "mean_Å": 2.17}, "Mo": {"count": 10, "shortest_Å": 2.74, "mean_Å": 2.97}}, "charge_e": -0.06, "volume_Å³": 16.4, "moment_μB": 0.0, "atoms_near": "C 1.72 -0.50 1.17; C -0.17 -0.73 -2.03; C -1.24 1.66 -0.68; C -1.02 -0.33 1.92; Mo -1.24 1.93 1.50; Mo -2.13 -0.23 -1.78; Mo 1.34 2.45 0.43; Mo -0.73 -2.55 -0.98; Mo 2.89 0.26 -0.42; Mo -2.83 -0.30 0.79; Mo 1.77 -2.42 0.05; Mo 0.71 0.84 2.88; Mo 0.62 -1.82 2.58; Mo 1.68 -1.43 -2.55; C -0.02 -3.32 1.04; C 2.47 2.14 -1.24"}, "at_the_top": {"neighbours": {"C": {"count": 2, "shortest_Å": 1.98, "mean_Å": 2.03}, "Mo": {"count": 8, "shortest_Å": 2.64, "mean_Å": 2.97}}, "charge_e": -0.17, "volume_Å³": 19.7, "moment_μB": 0.0, "atoms_near": "C -1.48 1.24 0.45; C -0.48 -1.73 -1.05; Mo -2.41 -0.95 -0.50; Mo 1.64 -2.03 -1.18; C 2.46 1.56 0.11; Mo 1.36 1.89 1.78; Mo -1.10 1.13 2.52; Mo 2.81 -0.37 0.89; Mo -2.05 1.59 -1.62; Mo -0.64 -0.85 -2.92; C -0.47 1.19 -2.92; Mo -0.76 -3.10 0.56; C 1.78 -1.16 2.54; Mo -0.91 3.38 0.45; C -1.00 -0.96 3.30"}, "moving_most_across_the_top": "the guest", "at_the_end": {"neighbours": {"C": {"count": 3, "shortest_Å": 2.01, "mean_Å": 2.12}, "Mo": {"count": 11, "shortest_Å": 2.73, "mean_Å": 2.96}}, "charge_e": -0.22, "volume_Å³": 17.0, "moment_μB": 0.0}, "jump_Å": 2.75, "neighbours_left_behind": 9, "other_atoms_that_moved_over_1_Å": [], "band": [[0.0, 0.0], [0.3, 0.13], [0.8, 0.64], [1.4, 1.01], [2.2, 0.37], [2.4, 0.29], [2.6, 0.17], [2.8, -0.02]], "moved_with_spin": false, "rise_in_the_cell's_pressure_from_start_to_top_GPa": 0.87, "estimated_change_at_a_relaxed_volume_eV": {"barrier": 0.01}}, "notes_on_the_results": {"doubts": ["At the end, a host atom lies over 1 Å from its place in the hop of the host's own atom."]}}, {"hop": 3, "cell": 2, "between_sites_of": "Mo", "barrier_eV": {"r²SCAN": 1.17, "PBEsol": 1.06, "RPBE": 1.03}, "end_over_start_eV": {"r²SCAN": -0.09, "PBEsol": -0.21, "RPBE": -0.08}, "substitution_energy_eV": {"r²SCAN": -0.38, "PBEsol": -0.36, "RPBE": -0.35}, "binding_to_the_vacancy_eV": {"r²SCAN": 0.25, "PBEsol": 0.21, "RPBE": 0.22}, "activation_over_the_host's_own_atom_eV": {"r²SCAN": 0.07, "PBEsol": 0.16, "RPBE": 0.02}, "barrier_of_the_host's_own_atom_eV": {"r²SCAN": 0.85, "PBEsol": 0.68, "RPBE": 0.78}, "vacancy's_formation_energy_with_no_guest_eV": {"r²SCAN": 2.46, "PBEsol": 2.88, "RPBE": 2.36}, "log10_of_the_hop's_rate_per_s": {"100 °C": {"r²SCAN": -2.9, "PBEsol": -1.4, "RPBE": -1.0, "spread": 1.9}, "400 °C": {"r²SCAN": 4.4, "PBEsol": 5.2, "RPBE": 5.4, "spread": 1.0}}, "in_r²SCAN": {"with_no_vacancy": {"distance_from_the_site_Å": 0.2, "neighbours": {"C": {"count": 2, "shortest_Å": 2.19, "mean_Å": 2.23}, "Mo": {"count": 10, "shortest_Å": 2.53, "mean_Å": 2.82}}, "charge_e": -0.83, "volume_Å³": 18.0, "moment_μB": 0.0}, "at_the_start": {"neighbours": {"C": {"count": 2, "shortest_Å": 2.19, "mean_Å": 2.22}, "Mo": {"count": 9, "shortest_Å": 2.51, "mean_Å": 2.82}}, "charge_e": -0.72, "volume_Å³": 19.9, "moment_μB": 0.0, "atoms_near": "C 2.18 0.20 -0.06; C -0.33 -0.01 2.24; Mo -2.47 -0.20 0.39; Mo 1.67 -0.73 1.96; Mo 0.05 2.31 -1.50; Mo 1.64 1.96 1.14; Mo 1.93 -1.99 -0.40; Mo -1.02 -2.11 1.67; Mo 1.82 -0.13 -2.28; Mo -0.93 2.11 1.92; Mo -1.81 0.24 -2.45; C 0.13 0.97 -3.12; C 0.14 3.29 0.48; C -3.05 -1.05 -1.32"}, "at_the_top": {"neighbours": {"Mo": {"count": 8, "shortest_Å": 2.48, "mean_Å": 2.85}}, "charge_e": -0.75, "volume_Å³": 21.1, "moment_μB": 0.0, "atoms_near": "Mo -2.19 0.72 0.92; Mo 2.34 -1.09 0.13; C 2.37 1.14 0.39; Mo -0.94 -1.18 2.29; Mo 1.57 0.30 2.32; Mo 2.05 0.81 -1.87; Mo 0.10 -2.92 0.16; Mo -1.75 1.28 -1.98; C -2.89 -0.03 -0.82; C -0.31 0.93 2.95; C 0.28 1.91 -2.54; C -0.36 -2.76 -1.87; Mo 0.15 3.23 -0.98; C -1.47 -0.43 -3.12; Mo 1.47 -2.00 -2.45"}, "moving_most_across_the_top": "the guest", "at_the_end": {"neighbours": {"C": {"count": 3, "shortest_Å": 2.09, "mean_Å": 2.13}, "Mo": {"count": 10, "shortest_Å": 2.76, "mean_Å": 3.01}}, "charge_e": -0.29, "volume_Å³": 19.2, "moment_μB": 0.0}, "jump_Å": 2.69, "neighbours_left_behind": 7, "other_atoms_that_moved_over_1_Å": [], "band": [[0.0, 0.0], [0.0, 0.03], [0.2, 0.17], [0.6, 0.67], [1.1, 1.12], [1.6, 0.76], [2.2, 0.46], [2.6, 0.05], [2.7, -0.06]], "moved_with_spin": false, "rise_in_the_cell's_pressure_from_start_to_top_GPa": -0.35, "estimated_change_at_a_relaxed_volume_eV": {"barrier": -0.01}}}, {"hop": 4, "cell": 3, "between_sites_of": "Mo", "barrier_eV": {"r²SCAN": 0.18, "PBEsol": 0.21, "RPBE": 0.18}, "end_over_start_eV": {"r²SCAN": -0.36, "PBEsol": -0.42, "RPBE": -0.3}, "substitution_energy_eV": {"r²SCAN": 0.24, "PBEsol": 0.23, "RPBE": 0.22}, "binding_to_the_vacancy_eV": {"r²SCAN": 0.04, "PBEsol": -0.04, "RPBE": 0.09}, "activation_over_the_host's_own_atom_eV": {"r²SCAN": -0.62, "PBEsol": -0.45, "RPBE": -0.51}, "barrier_of_the_host's_own_atom_eV": {"r²SCAN": 0.75, "PBEsol": 0.71, "RPBE": 0.61}, "vacancy's_formation_energy_with_no_guest_eV": {"r²SCAN": 1.33, "PBEsol": 1.71, "RPBE": 1.27}, "log10_of_the_hop's_rate_per_s": {"100 °C": {"r²SCAN": 10.5, "PBEsol": 10.0, "RPBE": 10.4, "spread": 0.5}, "400 °C": {"r²SCAN": 11.8, "PBEsol": 11.5, "RPBE": 11.8, "spread": 0.3}}, "in_r²SCAN": {"with_no_vacancy": {"distance_from_the_site_Å": 0.3, "neighbours": {"C": {"count": 1, "shortest_Å": 2.25, "mean_Å": 2.25}, "Mo": {"count": 10, "shortest_Å": 2.54, "mean_Å": 2.78}}, "charge_e": -0.91, "volume_Å³": 17.5, "moment_μB": 0.0}, "at_the_start": {"neighbours": {"C": {"count": 2, "shortest_Å": 1.98, "mean_Å": 2.01}, "Mo": {"count": 7, "shortest_Å": 2.63, "mean_Å": 2.81}}, "charge_e": -0.46, "volume_Å³": 19.1, "moment_μB": 0.0, "atoms_near": "C 1.11 1.60 -0.37; C -1.08 -0.03 1.72; Mo 1.13 -2.37 0.00; Mo -0.68 1.73 -1.87; Mo -2.65 -0.17 0.21; Mo 2.62 -0.02 -0.75; Mo -1.07 2.06 1.72; Mo -1.05 -2.08 1.77; C 2.01 -1.60 -1.87; Mo -1.53 -0.68 -2.72; Mo 2.48 2.17 1.14; Mo -1.76 -2.84 -1.03"}, "at_the_top": {"neighbours": {"C": {"count": 2, "shortest_Å": 1.99, "mean_Å": 1.99}, "Mo": {"count": 8, "shortest_Å": 2.55, "mean_Å": 2.88}}, "charge_e": -0.45, "volume_Å³": 19.9, "moment_μB": 0.0, "atoms_near": "C -1.52 -0.08 1.27; C 0.85 1.54 -0.93; Mo 0.68 -2.38 -0.59; Mo 2.35 -0.06 -1.38; Mo -1.46 2.04 1.23; Mo -2.83 -0.23 -0.36; Mo -1.41 -2.18 1.26; Mo -0.90 1.55 -2.30; Mo 2.18 2.11 0.59; Mo -0.50 0.14 3.19; C 1.64 -1.65 -2.43"}, "moving_most_across_the_top": "the guest", "at_the_end": {"neighbours": {"C": {"count": 2, "shortest_Å": 2.02, "mean_Å": 2.07}, "Mo": {"count": 8, "shortest_Å": 2.61, "mean_Å": 2.83}}, "charge_e": -0.53, "volume_Å³": 18.8, "moment_μB": 0.0}, "jump_Å": 1.49, "neighbours_left_behind": 3, "other_atoms_that_moved_over_1_Å": [], "band": [[0.0, 0.0], [0.3, 0.04], [0.6, 0.14], [0.9, 0.0], [1.2, -0.2], [1.4, -0.33], [1.5, -0.35]], "moved_with_spin": false, "rise_in_the_cell's_pressure_from_start_to_top_GPa": 0.11, "estimated_change_at_a_relaxed_volume_eV": {"barrier": 0.0}}}], "run_times": ["r²SCAN relaxations and elastic bands in our DFT code, for a hop into a vacancy, 4 runs (107 atoms): 26 to 34 s each on one H200.", "searches for lower electronic states, and single points in r²SCAN, PBEsol and RPBE, in our DFT code, 11 runs (107 to 108 atoms): 765 to 3,350 s each on 16 vCPUs (AMD EPYC).", "a search for paths on the learned potential PET-MAD-S 1.6, 4 runs (107 atoms): 556 to 872 s each on 4 vCPUs (AMD EPYC).", "r²SCAN relaxations and elastic bands in our DFT code, for a hop into a vacancy, 4 runs (107 atoms): 373 to 881 s each on 16 vCPUs (AMD EPYC).", "searches for lower electronic states, and single points in r²SCAN, PBEsol and RPBE, in our DFT code, 4 runs (107 atoms): 82 to 104 s each on one H200.", "r²SCAN relaxations in our DFT code, of a guest on the host's site, 4 runs (108 atoms): 143 to 217 s each on 8 vCPUs (AMD EPYC, Intel Xeon).", "r²SCAN relaxation of an element's crystal in our DFT code, 2 runs (1 atoms): 9 to 17 s each on 8 vCPUs (AMD EPYC).", "PBEsol relaxation of an element's crystal in our DFT code, 2 runs (1 atoms): 7 to 13 s each on 8 vCPUs (AMD EPYC).", "RPBE relaxation of an element's crystal in our DFT code, 2 runs (1 atoms): 7 to 13 s each on 8 vCPUs (AMD EPYC)."]}